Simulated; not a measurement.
{"formula": "LiSmP4O12", "space_group": "C2/c", "property": "dielectric response", "method": {"name": "r²SCAN perturbation theory, at 0 K", "program": "our DFT code", "known_error": "In our tests against measurements, in r²SCAN, electronic permittivities of main-group and closed-shell compounds were typically 4% too high (65 crystals), and static ones under 20 were 4% off (85, mostly measured at room temperature); in oxides with 4f in the core, three electronic ones were within 7% and four static ones under 30 were 1 to 22% off."}, "notes": ["The indices and the reflectance, at normal incidence, hold well below the gap and above the vibrations, and the polarisability is by Clausius and Mossotti's relation. A single permittivity is a mean over directions, and the single index and the reflectance follow from the mean electronic permittivity. The principal indices are listed lowest first, and the birefringence is their spread.", "Tensors have x along a and y in the plane of a and b, and a Born tensor is that of the atom at its site's listed position, with a row for each direction of the field. An element's sites are numbered in the structure's order.", "The listed frequencies are harmonic, at Γ and transverse, with each degenerate set given once. Stability away from Γ wasn't calculated.", "The remaining notes are on the crystal's structure and ground state.", "Sm is calculated as trivalent, with its 4f electrons held in the core, so their moment and levels are left out. Its PAW file is pslibrary's, regenerated with an added f projector that was set by agreement with VASP.", "Sm's empty 4f level may really lie below the conduction band, and narrow the gap.", "The gap in r²SCAN is usually too narrow, unless a real 4f level lies inside it."], "structure": {"cell": {"a": 16.391, "b": 7.043, "c": 9.709, "beta": 126.25}, "sites": [["Li", "4e", 0, 0.2042, 0.25], ["Sm", "4e", 0, 0.7017, 0.25], ["P", "8f", 0.1379, 0.0554, 0.1624], ["P", "8f", 0.1476, 0.3455, 0.5967], ["O", "8f", 0.065, 0.0047, 0.2022], ["O", "8f", 0.0724, 0.408, 0.4164], ["O", "8f", 0.1138, 0.2193, 0.0475], ["O", "8f", 0.1294, 0.3858, 0.7266], ["O", "8f", 0.1585, 0.1208, 0.5844], ["O", "8f", 0.2442, 0.083, 0.3443]], "relaxed_in": "r²SCAN", "starting_structure": "a measured one from the Crystallography Open Database"}, "values": {"static_permittivity": 6.08, "electronic_permittivity": 2.61, "ionic_permittivity": 3.47, "refractive_index": 1.61, "principal_refractive_indices": [1.607, 1.614, 1.622], "birefringence": 0.015, "reflectance_below_the_gap": 0.055, "electronic_polarisability_Å3_per_formula_unit": 18.8, "static_permittivity_tensor": [[6.0, 0, 0.33], [0, 6.24, 0], [0.33, 0, 6.0]], "electronic_permittivity_tensor": [[2.61, 0, 0.02], [0, 2.61, 0], [0.02, 0, 2.6]], "born_charges_e": [{"site": "Li", "mean": 1.09, "tensor": [[1.02, 0, -0.08], [0, 1.08, 0], [-0.05, 0, 1.19]]}, {"site": "Sm", "mean": 4.09, "tensor": [[4.18, 0, -0.32], [0, 3.87, 0], [-0.48, 0, 4.21]]}, {"site": "P1", "mean": 3.62, "tensor": [[3.64, 0.2, 0.78], [-0.02, 3.75, 0.4], [0.13, -0.36, 3.48]]}, {"site": "P2", "mean": 3.67, "tensor": [[3.68, 0.24, -0.1], [0.2, 3.83, -0.29], [0.68, 0.01, 3.51]]}, {"site": "O1", "mean": -1.57, "tensor": [[-2.17, -0.42, 0.2], [-0.3, -1.43, 0.05], [0.22, 0.13, -1.12]]}, {"site": "O2", "mean": -1.64, "tensor": [[-1.01, 0.04, -0.11], [0.05, -1.68, 0.62], [-0.18, 0.49, -2.22]]}, {"site": "O3", "mean": -1.6, "tensor": [[-1.05, -0.09, -0.13], [-0.17, -1.69, 0.64], [0.03, 0.71, -2.07]]}, {"site": "O4", "mean": -1.57, "tensor": [[-2.3, -0.09, 0.57], [-0.11, -1.13, -0.01], [0.4, -0.03, -1.29]]}, {"site": "O5", "mean": -1.72, "tensor": [[-1.09, -0.25, 0.08], [-0.35, -3.03, 0.39], [0.09, 0.23, -1.05]]}, {"site": "O6", "mean": -1.78, "tensor": [[-2.29, -0.44, -1.1], [-0.61, -1.1, -0.46], [-1.1, -0.26, -1.95]]}], "infrared_active_frequencies_cm-1": [97, 129, 135, 150, 153, 164, 164, 171, 174, 194, 201, 220, 277, 282, 307, 322, 334, 335, 343, 358, 387, 387, 394, 428, 433, 453, 465, 473, 497, 508, 512, 540, 572, 592, 596, 679, 727, 749, 807, 916, 1002, 1030, 1068, 1075, 1104, 1118, 1158, 1221, 1241, 1244, 1319], "permittivity_that_each_adds": [0.05, 0.18, 0.13, 0.1, 0.16, 0.15, 0.43, 0.0, 0.19, 0.02, 0.01, 0.0, 0.14, 0.0, 0.12, 0.0, 0.08, 0.02, 0.11, 0.0, 0.01, 0.05, 0.12, 0.08, 0.05, 0.05, 0.02, 0.01, 0.14, 0.01, 0.34, 0.03, 0.04, 0.0, 0.0, 0.0, 0.02, 0.03, 0.01, 0.13, 0.03, 0.19, 0.0, 0.04, 0.01, 0.02, 0.0, 0.01, 0.12, 0.03, 0.0], "other_optical_frequencies_cm-1": [69, 79, 88, 110, 115, 122, 125, 131, 151, 167, 182, 186, 198, 209, 220, 263, 280, 309, 315, 319, 335, 355, 382, 391, 398, 400, 415, 434, 448, 453, 475, 507, 524, 526, 563, 575, 592, 595, 693, 721, 767, 796, 916, 1007, 1042, 1068, 1080, 1099, 1126, 1175, 1218, 1226, 1245, 1255], "highest_polar_longitudinal_frequency_cm-1": 1336}, "ground_state": {"method": "r²SCAN", "program": "our DFT code", "energy_above_hull_meV_per_atom": 0, "magnetic_order_without_4f_moments": "none"}, "notes_on_the_results": {"notes": ["Of the 3.47 that the ions add to the mean permittivity, 0.43 comes from the vibration at 164 cm⁻¹ (kinetic energy 40% Sm, 39% O and 20% P) and 0.34 from that at 512 cm⁻¹ (55% O, 23% P and 22% Li). The lowest vibration that adds 0.1 or more is at 129 cm⁻¹ (56% O, 24% Sm and 19% P), and adds 0.18. The polar vibrations' mean frequency, weighted by what each adds and taken over inverse squares, is 225 cm⁻¹. That leaves out those under 129 cm⁻¹, which together add only 0.05.", "The lowest optical vibration's kinetic energy is 57% Sm, 28% O and 14% P, and the highest one's 56% O and 44% P.", "The structure's symmetry forbids piezoelectricity."]}, "run_times": {"this_property": ["Our DFT code, r²SCAN DFPT Γ-point phonons, permittivity and Born charges with their ground state (36 atoms, 24 k-points): 15 min on 16 vCPUs (AMD EPYC)."]}}